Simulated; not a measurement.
{"formula": "La4Bi3N2", "space_group": "C2/m", "property": "electric field gradients and quadrupole couplings", "method": {"name": "r²SCAN+rVV10", "program": "dft", "known_error": "In our tests on 74 crystals, 83 quadrupole couplings of various elements lay typically 10% from the measured ones, and within 25% four times in five, though small ones can be far off."}, "notes": ["The gradients are for atoms at rest. Vzz is the tensor's principal value of largest size. A coupling is the size of eQVzz/h, for the isotope's tabulated quadrupole moment Q (Stone, IAEA, INDC(NDS)-0833, 2021, and for Bi arXiv:2503.19488). A site's number counts its element's sites in the structure's order. The gradients are calculated with harder PAW data than usual, which can change the gradients at elements other than Bi by about a tenth.", "Spin–orbit coupling is left out, which can move the gradients at and beside Bi. In our tests it moved some heavy elements' by next to nothing, and Bi's in Bi₂Se₃ by over half."], "caution": "Some of these results are doubtful; see the notes after them.", "structure": {"cell": {"a": 14.997, "b": 4.288, "c": 10.322, "beta": 124.69}, "sites": [["La", "4i", 0.1259, 0, 0.3984], ["La", "4i", 0.3042, 0, 0.8463], ["Bi", "2a", 0, 0, 0], ["Bi", "4i", 0.4156, 0, 0.3256], ["N", "4i", 0.3024, 0, 0.6374]], "relaxed_in": "r²SCAN+rVV10", "starting_structure": "a calculated one from the Alexandria database"}, "values": {"sites": {"La1": {"Vzz_1e21_V_per_m2": 13.2, "asymmetry": 0.11, "isotope": "139La", "quadrupole_coupling_size_MHz": 65.7, "highest_NQR_line_MHz": 14.1}, "La2": {"Vzz_1e21_V_per_m2": -5.36, "asymmetry": 0.27, "isotope": "139La", "quadrupole_coupling_size_MHz": 26.7, "highest_NQR_line_MHz": 5.68}, "Bi1": {"Vzz_1e21_V_per_m2": -16.2, "asymmetry": 0.58, "Vzz_axis": "at 56° to its shortest bond (to La)", "isotope": "209Bi", "quadrupole_coupling_size_MHz": 165, "highest_NQR_line_MHz": 26.8}, "Bi2": {"Vzz_1e21_V_per_m2": 81.2, "asymmetry": 0.83, "Vzz_axis": "towards a neighbouring Bi", "isotope": "209Bi", "quadrupole_coupling_size_MHz": 829, "highest_NQR_line_MHz": 130}, "N": {"Vzz_1e21_V_per_m2": -1.4, "asymmetry": 0.68, "isotope": "14N", "quadrupole_coupling_size_MHz": 0.692, "highest_NQR_line_MHz": 0.637}}}, "ground_state": {"method": "r²SCAN+rVV10", "program": "dft", "energy_above_hull_meV_per_atom": 109, "magnetic_order": "none"}, "notes_on_the_results": {"notes": ["By Löwdin's projections, Bi1's p orbital along the axis of Vzz holds 1.25 electrons, and the two across it 1.27 each on average; Bi2's p orbital along the axis of Vzz holds 0.96 electrons, and the two across it 1.32 each on average. These counts move charge from anions to cations, so they compare only between sites with like neighbours, and to about 0.03 electron. In our tests such counts followed large changes of a gradient, but not always those of about 10%.", "At La1, La2 and N, a coarser mesh of k-points may change the gradient by up to a quarter, or by 0.04 × 10²¹ V/m² where it is small.", "Where the asymmetry is near 1, Vzz's sign and axis say little."]}, "run_times": {"this_property": ["r²SCAN+rVV10 single point with electric field gradients, 2 runs (9 atoms, 800 eV cutoff): 58 s (735 k-points) and 2.0 min (1,440 k-points) on 16 vCPUs.", "r²SCAN+rVV10 single point (9 atoms, 375 k-points): 18 s on 16 vCPUs (AMD EPYC).", "Together these used 53 vCPU-minutes."]}}